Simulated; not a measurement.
{"subject": "Segregation of Be to the coincidence interface of Cu(111) with β-Si3N4(0001)", "series": ["Guests at the coincidence interface of Cu(111) with β-Si3N4(0001), in which the guest changes", "Be at the interfaces of Cu (fcc), in which the other material or the faces that meet changes"], "method": "Plane-wave PAW r²SCAN, at a cutoff of 510 eV, with no spin–orbit coupling, zero-point energy or entropy. The periodic cell has 116 sites and one guest for every 0.50 nm² of the interface, 7.6 Å from its images. Its size is fixed, and its second interface, whose atoms are held, is 14.0 Å away across the Cu. The learned potential PET-MAD proposed forms at the interface from 58 starts. r²SCAN relaxed 6 of those forms, mostly the likeliest to be lowest. The perfect crystal, in a cell of 108 sites, was searched likewise. The starts had the guest both on sites and in holes, and an atom that it replaces goes to the perfect crystal. A guest beside a vacancy wasn't tried, and a large one may lie lower there. Nor was it tried on the sites of the Si3N4 or inside that, where it may lie lower. Relaxations ran to 0.015 eV/Å, looser than the program's default, on 6 k-points with a Gaussian smearing of 0.25 eV. Each energy is a single point on 42 k-points, at a smearing of 0.15 eV, with a search for lower electronic states, extrapolated to no smearing. In those the program solves a few k-points and interpolates to the rest, which isn't its default, and the search's trials take a coarser mesh. The other cells' meshes are about as dense. The other methods are such single points on r²SCAN's lowest structures, scaled to their own volume of Cu: PBEsol (480 eV, lengths × 0.9964) and RPBE (480 eV, lengths × 1.0269). Neighbours are an element's atoms up to 1.25 times as far as its nearest. A Bader charge is left out where the program warned that the basins are ill-defined. A segregation energy is a form's energy less that of the guest's lowest form in the perfect crystal, so a negative one means that the interface binds it. Whether the guest would dissolve or precipitate isn't tested.", "known_errors": "In our tests on 6 cases at interfaces, twice the area moved the lowest segregation energy by 0.04 eV on average (8% of the mean size, and at most 0.11 eV), and the change in the work of separation by 0.07 eV on average (8% of the mean size, and at most 0.18 eV). Harder searches on other potentials found a form over 0.05 eV lower, in the bulk or at the interface, in none of 20 random cases, and on the faces in 4 of 20. None of those tests had a compound wire or SiO2. ", "lab_check": "Too few measurements could be compared to pass or fail our segregation energies at interfaces. Against the only one, a loosely measured enthalpy at Al's interface with Al₂O₃, r²SCAN bound the guest too weakly, by 57% of the measured size.", "clean_interface": {"method": "r²SCAN", "surface_cells_of_wire_and_partner": [9, 1], "angle_between_their_shortest_lattice_vectors_deg": 0.0, "wire_strain_percent": 0, "partner_principal_strains_percent": [-0.3, -0.3], "wire_thickness_A": 14.0, "partner_thickness_A": 11.8, "wire_atoms_in_a_full_layer": 9, "wire_atoms_added_at_the_interface": -3, "wires_outer_layers": [{"atoms": 6, "spacing_from_the_partners_first_layer_A": 1.36}], "pairs_across_the_interface": {"Cu-N": {"shortest_A": 2.0, "within_2.44_A": {"pairs_per_nm2": 12.0, "mean_A": 2.01}}, "Cu-Si": {"shortest_A": 2.43, "within_2.92_A": {"pairs_per_nm2": 12.0, "mean_A": 2.51}}}, "work_of_parting_one_layer_within_the_wire_J_m2": 2.68, "found_by": "learned potentials' searches over translations and the number of the wire's atoms, with the lowest forms relaxed in r²SCAN. The orientation and termination were chosen, and the interface was kept sharp."}, "in_the_perfect_crystal": [{"form": "in place of Cu", "r²SCAN": {"site_without_the_guest": {"neighbours": "12 Cu at a mean 2.53 Å", "Voronoi_volume_A3": 11.4}, "guest_to_neighbours_A": {"Cu": [2.49, 2.49, 2.49, 2.49, 2.49, 2.49, 2.49, 2.49, 2.49, 2.49, 2.49, 2.49]}, "guest_Voronoi_volume_A3": 11.0, "largest_move_of_the_host_A": 0.04, "guest_Bader_charge_e": 1.26}}], "at_the_interface": [{"form": "in place of Cu, 0.7 Å from the plane", "such_places_per_nm2": 6.02, "r²SCAN": {"site_without_the_guest": {"neighbours": "1 N at a mean 2.00 Å, 7 Cu at a mean 2.52 Å and 2 Si at a mean 2.69 Å", "Voronoi_volume_A3": 12.2}, "guest_to_neighbours_A": {"N": [1.67]}, "guest_Voronoi_volume_A3": 11.2, "largest_move_of_the_host_A": 0.14, "guest_Bader_charge_e": 1.44, "segregation_energy_eV": -0.5}}, {"form": "in place of Cu, 0.7 Å from the plane", "such_places_per_nm2": 6.02, "r²SCAN": {"site_without_the_guest": {"neighbours": "1 N at a mean 2.01 Å, 7 Cu at a mean 2.57 Å and 3 Si at a mean 2.94 Å", "Voronoi_volume_A3": 12.8}, "guest_to_neighbours_A": {"N": [1.68]}, "guest_Voronoi_volume_A3": 11.9, "largest_move_of_the_host_A": 0.26, "guest_Bader_charge_e": 1.43, "segregation_energy_eV": -0.33}}, {"form": "interstitial, 1.2 Å from the plane", "such_places_per_nm2": 2.01, "r²SCAN": {"nearest_site_of_the_clean_cell_A": 1.75, "guest_to_neighbours_A": {"N": [1.64], "Cu": [2.2, 2.2, 2.2]}, "guest_Voronoi_volume_A3": 11.5, "largest_move_of_the_host_A": 0.1, "guest_Bader_charge_e": 1.5, "segregation_energy_eV": -0.27}}, {"form": "in place of Cu, 2.8 Å from the plane (the roomiest site)", "such_places_per_nm2": 6.02, "r²SCAN": {"site_without_the_guest": {"neighbours": "10 Cu at a mean 2.51 Å", "Voronoi_volume_A3": 13.0}, "guest_to_neighbours_A": {"Cu": [2.34, 2.35, 2.36, 2.43, 2.44, 2.47, 2.48, 2.49, 2.52, 2.54]}, "guest_Voronoi_volume_A3": 11.8, "largest_move_of_the_host_A": 0.18, "segregation_energy_eV": 0.02}}, {"form": "in place of Cu, 2.7 Å from the plane (the tightest site)", "such_places_per_nm2": 6.02, "r²SCAN": {"site_without_the_guest": {"neighbours": "12 Cu at a mean 2.53 Å", "Voronoi_volume_A3": 11.4}, "guest_to_neighbours_A": {"Cu": [2.45, 2.45, 2.46, 2.46, 2.47, 2.49, 2.5, 2.52, 2.52, 2.52, 2.53, 2.56]}, "guest_Voronoi_volume_A3": 11.0, "largest_move_of_the_host_A": 0.06, "guest_Bader_charge_e": 1.28, "segregation_energy_eV": 0.04}}, {"form": "in place of Cu, 2.7 Å from the plane", "such_places_per_nm2": 6.02, "r²SCAN": {"site_without_the_guest": {"neighbours": "11 Cu at a mean 2.53 Å", "Voronoi_volume_A3": 12.3}, "guest_to_neighbours_A": {"Cu": [2.32, 2.46, 2.48, 2.49, 2.49, 2.5, 2.5, 2.52, 2.53, 2.54, 2.56]}, "guest_Voronoi_volume_A3": 11.6, "largest_move_of_the_host_A": 0.1, "guest_Bader_charge_e": 1.26, "segregation_energy_eV": 0.09}}], "lowest_form": {"segregation_energy_eV": {"r²SCAN": -0.5, "PBEsol": -0.5, "RPBE": -0.52}, "agreement": "The methods agree on the sign. In r²SCAN, PBEsol and RPBE the interface binds the guest. They span 0.02 eV, or 4% of the largest."}, "structure": {"about": "The lowest form at the interface, relaxed in r²SCAN, in Å, from the guest outwards. The interface is normal to z.", "cell": [[7.585, 0.0, 0.0], [-3.792, 6.569, 0.0], [0.0, 0.0, 25.863]], "atoms": "Be 0.00 0.00 0.00; N 0.08 1.08 1.27; Cu -2.32 -0.27 -0.06; Cu -1.06 2.16 -0.07; Cu -1.16 0.65 -2.05; Cu 0.09 -1.51 -1.96; Cu 1.35 0.67 -2.00; Si -1.07 -1.92 1.29; Cu 2.60 0.03 -0.08; Cu 1.54 -2.26 -0.07; Si 1.70 1.80 1.27; Si -0.79 0.66 2.74; N -1.01 -1.05 2.80; N 0.31 -2.99 1.32; Cu 0.12 2.86 -2.13; Cu -2.41 -1.55 -2.17; Cu 2.67 -1.54 -2.08; N -2.39 1.35 2.63; N 2.43 1.32 2.79; N 3.83 -0.71 1.31; Cu -3.65 0.67 -2.08; Cu -2.40 2.84 -2.09; Cu -3.74 2.15 -0.07; Cu 0.12 1.37 -4.13; N 0.02 1.12 4.21; Cu -1.13 -0.80 -4.15; Cu 1.38 -0.81 -4.11; Si 3.55 -2.42 1.29; Si -3.77 0.29 2.74; Si -1.01 -2.01 4.24; N 2.77 -2.83 2.80; Si 1.60 1.82 4.23; Si -2.62 3.07 2.74; Cu -2.41 1.38 -4.18; Cu 0.13 -2.99 -4.13; Cu 2.64 1.37 -4.15; N 0.39 -3.03 4.22; N 3.80 -0.63 4.22; Cu 3.90 -0.80 -4.16; Si -0.80 0.66 5.67; Cu 2.64 -3.00 -4.17; N -0.98 -1.06 5.69; Si 3.61 -2.35 4.23; Cu -4.95 2.85 -2.13; N 5.18 -3.06 1.18; Cu 0.13 -0.09 -6.21; N -2.39 1.34 5.65; N 2.40 1.33 5.69; Cu -2.40 -0.10 -6.23; Cu -1.13 2.11 -6.24; Cu 1.39 2.10 -6.22; Cu -1.14 -2.28 -6.21; Cu 2.65 -0.09 -6.21; Cu 1.39 -2.27 -6.21; Si -3.78 0.31 5.67; N 2.78 -2.80 5.69; Si -2.59 3.06 5.68; N 0.02 1.11 7.13; Cu 5.17 -3.01 -4.17; N 5.19 -3.04 4.20; Si -1.00 -2.00 7.15; Cu -3.68 2.11 -6.23; Si 1.60 1.82 7.15; Cu 3.92 -2.28 -6.23; N 0.40 -3.02 7.13; N 3.79 -0.62 7.13; Si 3.61 -2.35 7.15; Cu -1.12 0.63 -8.29; Cu 1.40 0.64 -8.27; Cu 0.12 -1.55 -8.27; Si -0.80 0.66 8.59; N -0.98 -1.06 8.60; Cu 0.15 2.84 -8.32; Cu -2.39 -1.58 -8.32; Cu 2.66 -1.56 -8.27; N 2.40 1.34 8.60; N -2.39 1.35 8.61; Cu -2.40 2.83 -8.28; Cu -3.67 0.63 -8.28; N 5.20 -3.03 7.15; Si -3.78 0.32 8.59; N 2.79 -2.80 8.60; Si -2.58 3.07 8.59; Cu -4.95 2.83 -8.32; N 0.03 1.13 10.04; Si -1.01 -1.99 10.09; Si 1.61 1.83 10.09; Cu 1.40 -0.83 -10.30; Cu 0.18 1.37 -10.34; Cu -1.14 -0.85 -10.36; N 0.38 -3.01 10.04; Cu -2.39 1.36 -10.32; N 3.79 -0.64 10.04; Cu 0.10 -3.00 -10.34; Cu 2.66 1.37 -10.36; Si 3.61 -2.36 10.09; Cu 3.93 -0.88 -10.34; Cu 2.68 -3.03 -10.36; Si -0.77 0.64 11.48; N -0.99 -1.05 11.52; N 5.19 -3.03 10.12; N -2.39 1.35 11.48; N 2.42 1.34 11.52; Si -3.81 0.30 11.48; Si -2.58 3.10 11.48; N 2.78 -2.81 11.52; Cu 5.19 -3.02 -10.65; Cu 0.18 -0.08 -12.33; Cu -1.02 2.02 -12.35; Cu -2.49 -0.17 -12.35; Cu 1.35 -2.28 -12.33; Cu 2.67 -0.17 -12.33; Cu -1.10 -2.21 -12.71; Cu 1.47 2.01 -12.71; Cu -3.66 2.20 -12.35; Cu 3.84 -2.32 -12.71"}, "run_times": ["relaxations with the learned potential PET-MAD, which propose the guest's sites, 2 runs (108 to 116 atoms): 136 to 242 s each on 16 vCPUs (AMD EPYC).", "r²SCAN relaxation, 11 runs (108 to 117 atoms): 95 to 560 s each on 8 vCPUs (AMD EPYC, Intel Xeon).", "r²SCAN single point, with a search for lower electronic states, in the DFT code, 2 runs (108 to 116 atoms): 29 to 36 s each on one H200.", "r²SCAN single point, with a search for lower electronic states, in the DFT code, 7 runs (108 to 117 atoms): 444 to 1,072 s each on 16 vCPUs (AMD EPYC, Intel Xeon).", "PBEsol stresses of the perfect crystal, for its lattice, in the DFT code (1 atoms): 4 s on 16 vCPUs (AMD EPYC).", "PBEsol single point, with a search for lower electronic states, in the DFT code (108 atoms): 372 s on 16 vCPUs (Intel Xeon 6975P-C).", "PBEsol single point, with a search for lower electronic states, in the DFT code, 2 runs (108 to 116 atoms): 22 to 25 s each on one H200.", "RPBE stresses of the perfect crystal, for its lattice, in the DFT code (1 atoms): 5 s on 16 vCPUs (AMD EPYC).", "RPBE single point, with a search for lower electronic states, in the DFT code (108 atoms): 267 s on 16 vCPUs (AMD EPYC).", "RPBE single point, with a search for lower electronic states, in the DFT code, 2 runs (108 to 116 atoms): 20 to 30 s each on one H100.", "PBEsol single point, with a search for lower electronic states, in the DFT code (116 atoms): 20 s on one H100.", "RPBE single point, with a search for lower electronic states, in the DFT code (116 atoms): 24 s on one H200."]}